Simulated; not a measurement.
{"formula": "BaHfV2O8", "space_group": "P-3m1", "property": "surface energy and band edges", "of": {"face": "(0 0 0 1)", "termination": "half a plane of Ba, with O at 0.17 Å beneath it as cut"}, "method": {"name": "r²SCAN on a slab, with HSE06 for the band edges that are marked so", "program": "dft", "known_error": "In our tests on ten faces, ionisation energies were on average 0.4 eV off in HSE06 and 0.8 in r²SCAN, and up to 1.1 and 1.7 too low (MgO), and seven faces' affinities 0.3 and 0.4 eV off on average, and up to 0.9 and 1.2; the surface energy is untested."}, "notes": ["The band edges are the crystal's own, and leave out the face's states in the gap.", "The cut leaves half of one plane on each side, and a face that ends in a whole plane can have very different values.", "The cut breaks 22.0 Ba–O (2.84 to 3.25 Å) bonds per nm², for the two new faces together.", "The slab is bare and stoichiometric. A learned potential (PET-OMat) chose its cut and starting positions, from which r²SCAN relaxed it, with its middle held. A reconstruction may have been missed.", "The values leave out spin–orbit coupling.", "The remaining notes are on the crystal's structure and ground state.", "In our tests on thirteen oxides of pentavalent V, the gap in r²SCAN was from 13% narrower than the measured one to 30% wider, and more often wider."], "values": {"surface_energy_J_per_m2": 0.54, "ionisation_energy_eV": 5.88, "electron_affinity_eV": 2.34, "ionisation_energy_hse06_eV": 6.58, "electron_affinity_hse06_eV": 1.9, "gap_at_face_eV": 3.38, "empty_surface_states_below_conduction_bottom_eV": 0.16, "tensile_surface_stress_averaged_over_directions_N_per_m": 0.0, "outer_atoms_move_out_from_slab_middle_A": {"Ba": -0.29}}, "structure": {"cell": {"a": 5.615, "c": 7.291}, "sites": [["Ba", "1a", 0, 0, 0], ["Hf", "1b", 0, 0, 0.5], ["V", "2d", "1/3", "2/3", 0.2482], ["O", "2d", "1/3", "2/3", 0.0231], ["O", "6i", 0.1644, 0.8356, 0.3215]], "relaxed_in": "r²SCAN", "starting_structure": "a calculated one, made by putting other elements into a structure from the Materials Project or the Crystallography Open Database and relaxing it with the learned potential PET-OMat", "slab": {"atoms": 72, "thickness_A": 21.9, "surface_cell": {"a": 5.62, "b": 9.73, "gamma": 90.0}}}, "ground_state": {"method": "r²SCAN", "program": "dft", "energy_above_hull_meV_per_atom": 0, "magnetic_order": "none"}, "run_times": {"this_property": ["The learned potential PET-OMat, first guess at the structure, which DFT may not use (12 atoms): 12 s on 4 vCPUs (AMD EPYC).", "The learned potential PET-OMat, screening and relaxations of candidate slabs, 3 runs (at most 128 atoms): from 3.0 min (1 face) to 23 min (12 faces) on 16 vCPUs (AMD EPYC), summing to 33 min.", "r²SCAN relaxation in a fixed cell, 6 runs (cell with vacuum): from 26 s (48 atoms, 6 k-points, 6 steps) to 2.6 min (120 atoms, 4 k-points, 11 steps) on 16 vCPUs (AMD EPYC), summing to 5.9 min.", "r²SCAN single point, 7 runs (cell with vacuum): from 15 s (48 atoms, 6 k-points) to 69 s (120 atoms, 6 k-points) on 16 vCPUs (AMD EPYC), summing to 4.0 min.", "r²SCAN single point, 4 runs: from 15 s (12 atoms, 72 k-points) to 32 s (48 atoms, 3 k-points, cell with vacuum) on 4 vCPUs (AMD EPYC), summing to 93 s.", "r²SCAN single point with band energies, 3 runs (cell with vacuum): from 73 s (72 atoms, 8 k-points, bands at 18 k-points) to 2.4 min (120 atoms, 6 k-points, bands at 14 k-points) on 16 vCPUs (AMD EPYC), summing to 4.9 min.", "r²SCAN single point with band energies (12 atoms, 36 k-points, bands at 1 k-point): 6 s on 4 vCPUs (AMD EPYC).", "HSE06 single point with band energies (12 atoms, 36 k-points, bands at 1 k-point): 12 s on 16 vCPUs (AMD EPYC).", "HSE06 single point, 2 runs (48 atoms, cell with vacuum): 57 s (3 k-points) and 86 s (6 k-points) on 16 vCPUs (AMD EPYC).", "Together these used 14 vCPU-hours.", "These runs were for 3 cuts of its faces together."]}}